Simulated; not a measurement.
{"formula": "Pb2NbO2(SeO3)2Cl", "space_group": "P2_1", "property": "point defect", "of": {"defect": "O on Cl's site"}, "method": {"name": "r²SCAN supercell at one k-point, searched from several starting structures in PBEsol, relaxed in VASP, given its energies by single points in our DFT code, corrected for its size, and set against HSE06's band edges", "program": "VASP 6.6.1 for the supercells' structures, with our DFT code for their energies, our DFT code for the band edges and the permittivity, and pydefect 0.10.1 for the correction", "known_error": "This sort of defect wasn't checked systematically, but donors' levels deeper than 0.1 eV were 0.4 eV from measured ones on average, and anion vacancies' 0.6 eV, and localised holes were up to 0.8 eV too deep; formation energies were 0.5 eV off for Schottky and Frenkel pairs, nearly all in halides, and a like calculation of neutral oxygen vacancies was 0.8 eV off. All those tests but the oxygen vacancies' had VASP's energies for the supercells, and not our DFT code's. The cells weren't relaxed again in our DFT code, which would usually change the energies only slightly. A capture's relaxation and emission peak are more sensitive to that."}, "notes": ["Charges from +3 to −1 were calculated, in a supercell of 56 atoms whose images lie 10.2 Å apart. There, at one mean-value k-point, away from Γ, VASP relaxed 16 defect structures with PBEsol, and then, with r²SCAN, the best at each charge that the defect held. A relaxation stops, often at its first step in the second functional, once it is predicted to gain under 4 meV more in the first or 8 meV in the second, and that gain is counted. One that runs out of steps may have up to 50 meV left. The size correction (after Kumagai and Oba) uses a static permittivity of 13 to 29 by axis.", "Only the nearest neighbours are listed, so longer bonds may be left out. In such a compound of Nb and Pb, HSE06's gap may be too wide as well as too narrow, and the levels' depths err with it. The edges' error also passes into the formation energies of charged states, and of those with a shallow or localised carrier.", "The remaining notes are on the crystal's structure and ground state.", "The gap in r²SCAN is typically 20 to 30% too narrow, by our tests."], "caution": "Some of these results are doubtful; see the notes after them.", "structure": {"cell": {"a": 8.656, "b": 5.429, "c": 10.803, "beta": 112.31}, "sites": [["Pb", "2a", 0.1837, 0, 0.202], ["Pb", "2a", 0.3122, 0.4523, 0.5213], ["Nb", "2a", 0.342, 0.4465, 0.9302], ["Se", "2a", 0.1142, 0.9479, 0.7932], ["Se", "2a", 0.483, 0.4443, 0.2715], ["Cl", "2a", 0.1421, 0.9306, 0.4523], ["O", "2a", 0.0918, 0.3998, 0.2654], ["O", "2a", 0.1262, 0.2184, 0.8807], ["O", "2a", 0.1759, 0.7344, 0.923], ["O", "2a", 0.3185, 0.3815, 0.1267], ["O", "2a", 0.3289, 0.505, 0.7648], ["O", "2a", 0.421, 0.6967, 0.3339], ["O", "2a", 0.4383, 0.2198, 0.3672], ["O", "2a", 0.4695, 0.1415, 0.9637]], "relaxed_in": "r²SCAN", "starting_structure": "a measured one from the Crystallography Open Database"}, "values": {"host_band_gap_eV": 3.59, "stable_charges": null, "transition_levels": [{"charges": "+1/0", "above_valence_band_eV": null, "below_conduction_band_eV": null}, {"charges": "0/-1", "above_valence_band_eV": null, "below_conduction_band_eV": null}], "formation_energy_with_fermi_level_at_valence_band_top_eV": {"+1": null, "0": 1.83, "-1": 3.2}, "formation_energy_with_fermi_level_in_mid_gap_eV": 1.4, "growth_for_these_energies": {"favours_the_defect": "most", "chemical_potentials_from_elements_at_0_K_eV": {"O": -1.1, "Cl": -1.26}, "in_equilibrium_with": ["O₂ gas at 1000 K and 1 bar", "solid Pb₂Nb₂O₃(SeO₃)₄ from the Materials Project", "solid PbNb₂O₆ from the Materials Project", "solid PbSeO₃ from the Materials Project"]}, "opposite_growth": {"chemical_potentials_from_elements_at_0_K_eV": {"O": -1.24, "Cl": -1.2}, "in_equilibrium_with": ["Cl₂ gas at 1000 K and 1 bar", "elemental Se", "solid Pb₃(SeO₃)₂Cl₂ (structure by analogy)", "solid PbNb₂O₆ from the Materials Project"], "adds_to_formation_energy_eV": 0.2}, "unpaired_electrons": {"+1": null, "0": 1, "-1": 0}, "capture_of_a_carrier": {"charge_before": 0, "captures": "electron", "zero_phonon_line_eV": 2.23, "relaxation_energy_eV": 1.19, "mean_phonon_energy_meV": 25, "huang_rhys_factor": 47.9, "classical_barrier_to_nonradiative_capture_eV": 0.22, "emission_peak_if_radiative_eV": 1.03, "emission_width_at_300_K_eV": 0.61}}, "ground_state": {"method": "r²SCAN", "program": "our DFT code", "energy_above_hull_meV_per_atom": 0, "magnetic_order": "none"}, "notes_on_the_results": {"notes": ["Aligned by the mean electrostatic potential, HSE06's valence-band top lies 0.47 eV below r²SCAN's, and its conduction-band bottom 0.40 eV above r²SCAN's, whose gap is 2.73 eV with the supercell's settings. These values leave out spin–orbit coupling, which hardly changes the ground state's gap. Unless it is said below, a deep level stays put while those edges move, so its depth changes by that edge's shift.", "The formation energies and levels are from single points in our DFT code with r²SCAN, at the same k-point, on the structures that VASP relaxed: the perfect cell's and the defect's at charges of +3, +2, +1, 0 and −1, and also as the trapped hole distorts it. The elements' energies are our DFT code's too, as the chemical potentials are. The structures, the spins, the orbitals that decide which states count and the relaxation that follows a capture are VASP's. So are r²SCAN's own gap and band edges above, and the energy by which the perfect crystal traps a carrier, which therefore compares only roughly with the energies here.", "The level (+1/0) isn't settled, since if the localised hole comes out too deep, it comes out too near the valence band. At the level (0/−1) the hole is localised on a single O (one with 3 Pb neighbours). Its energy is taken from the orbital that it empties, in the distorted cell with that orbital filled, since r²SCAN would spread it out, and moves with the valence-band top from r²SCAN to HSE06.", "At a charge of −1, it has 3 Pb at 2.24 to 2.43 Å, 4 O at 2.88 to 3.39 Å and 1 Se at 3.17 Å, where Cl had 3 Pb at 2.89 to 3.15 Å, 4 O at 3.18 to 3.45 Å and 1 Se at 3.48 Å, and lies 0.7 Å off the site. At a charge of +1, it has 2 Pb at 2.03 to 2.34 Å, 3 O at 2.93 to 3.45 Å and 1 Se at 3.14 Å, where Cl had 3 Pb at 2.89 to 3.15 Å, 4 O at 3.18 to 3.45 Å and 1 Se at 3.48 Å (of which 1 Pb is now 3.77 Å away and 1 O is now 3.70 Å away), and lies 1.1 Å off the site. At a charge of 0 the defect has the localised hole. 88% of its orbital is on one O. The O's 3 bonds to Pb, of 2.24 to 2.43 Å, lengthen by between 0.11 and 0.56 Å. The O moves 0.21 Å relative to those neighbours.", "At a charge of 0 the defect can capture an electron from the conduction-band bottom, which frees 2.23 eV. The atoms then move, by 8.6 amu^½ Å in mass-weighted distance, and give 1.19 eV to phonons, so the emission peaks at 1.03 eV. Of that relaxation, 0.40 eV is the correction for the cell's size, mostly for the ions' polarisation beyond it. The motion and its forces are only those within the cell. By the forces that set off that motion, the phonons' mean energy is 25 meV, and so the Huang–Rhys factor is 48. That makes the band 0.41 eV wide at half its height in the cold, and 0.61 eV at 300 K. The two states' parabolas cross 0.22 eV up, which is the classical barrier to capture without light. Any error in HSE06's gap passes into these energies. Stiff modes rule the phonons' mean energy, so the Huang–Rhys factor is a lower bound. The electron is taken from its band's edge, though by this method it first traps itself in this crystal, by 0.17 eV, which would lower the zero-phonon line by as much. In our tests in GaN, this method's emission peaks were 0.15 to 0.9 eV too low.", "At a charge of +3 at least one starting structure didn't settle, or rearranged the whole cell, and is left out.", "A state at a charge of +3 isn't counted, since this method can't put a further, loosely held hole on the same footing as the trapped first one.", "By this method a hole also traps itself in the perfect crystal, by 0.62 eV, so no more than the rest of its depth binds it to the defect.", "Cl₂ and O₂ are taken as no richer than at 1000 K and 1 bar, and all else is at 0 K. With the Fermi level less than 0.40 eV below the conduction-band bottom its energy is below zero, so it would form until it had pushed the Fermi level back.", "With two or more holes, this defect may have a lower structure than the search found, since the atoms around it can then bond or move in more ways than were tried. So the values that this is likeliest to change aren't given, and the others are for the structures that were found."]}, "run_times": {"this_property": ["Our DFT code, r²SCAN single point (28 atoms, 24 k-points): 23 s on 4 vCPUs (AMD EPYC).", "Our DFT code, r²SCAN single point (28 atoms, 96 k-points): 22 s on 16 vCPUs (AMD EPYC).", "Our DFT code, HSE06 single point with band energies (28 atoms, 30 k-points, bands at 2 k-points): 3.6 min on 32 vCPUs (Intel Xeon).", "Our DFT code, r²SCAN single point with band energies (28 atoms, 50 k-points, bands at 4 k-points): 15 s on 16 vCPUs (AMD EPYC).", "Our DFT code, r²SCAN DFPT Γ-point phonons, permittivity and Born charges with their ground state (28 atoms, 36 k-points, further k-points of its own for the field's response): 2.9 min on 16 vCPUs (AMD EPYC).", "pydefect, finite-size charge corrections, 26 runs: 2 to 4 s each on 4 vCPUs (AMD EPYC), summing to 70 s.", "Our DFT code, r²SCAN single point, 7 runs (56 atoms, 1 k-point): from 22 s to 45 s (spin-polarised) on 4 vCPUs (Intel Xeon), summing to 3.5 min.", "Our DFT code, r²SCAN single point with band energies (28 atoms, 50 k-points, bands at 12 k-points): 2.6 min on 4 vCPUs (Intel Xeon).", "Its runs, timed or not, include those on the perfect crystal, and any on an element, but not those behind its hull of competing phases."]}}